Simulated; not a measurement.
{"formula": "WS2", "space_group": "R3m", "property": "barrier to an ion's migration", "of": {"ion": "S", "charge": -2, "mechanism": "vacancy", "path": "the easiest"}, "method": {"name": "r²SCAN+rVV10 in a supercell, on paths from nudged elastic bands in the learned potential PET-MAD", "program": "The DFT code, with UPET 0.3.1 and ASE 3.30 for the paths", "known_error": "For doubly charged ions in crystals without moments we have compared only four barriers with measurements, which plain r²SCAN missed by 0.1 to 0.3 eV, three of them too low."}, "notes": ["The values leave out spin–orbit coupling.", "The remaining notes are on the crystal's structure and ground state.", "The gap in r²SCAN+rVV10 is typically 20 to 30% too narrow, by our tests.", "With spin–orbit coupling a gap in r²SCAN+rVV10 is usually too narrow, so it needn't be nearer the real one than the gap without."], "caution": "Some of these results are doubtful; see the notes after them.", "values": {"barrier_eV": null}, "structure": {"cell": {"a": 3.172, "c": 18.713}, "sites": [["W", "3a", 0, 0, 0], ["S", "3a", 0, 0, 0.2499], ["S", "3a", 0, 0, 0.4168]], "relaxed_in": "r²SCAN+rVV10", "starting_structure": "a measured one from the Crystallography Open Database"}, "ground_state": {"method": "r²SCAN+rVV10", "program": "dft", "energy_above_hull_meV_per_atom": 0, "magnetic_order": "none"}, "notes_on_the_results": {"notes": ["No barrier is given, since with the charge of S as a simple ion, the vacancy's supercell has an empty level that is no higher than the top of the crystal's valence band, so the vacancy wouldn't keep that charge in r²SCAN+rVV10.", "The search ran in the learned potential PET-MAD, in a supercell of 48 atoms that repeats every 9.6 Å, with the crystal's lattice held. The vacancy is made by removing S²⁻, against a uniform background charge.", "As the potential relaxes it, without DFT, the vacancy is lowest at S1. It is as low at S2. In r²SCAN+rVV10, with the potential's correction for the cell's size, S1 is the lowest, and S2 is 0.01 eV higher.", "Energies are counted from the vacancy's lowest form, and the potential's values, with the same correction for the cell's size, are in brackets. Those come from structures that the potential relaxed and DFT didn't. The vacancy's hop calculated in r²SCAN+rVV10 is one from S2 to S2, of 3.17 Å along a, with its saddle at 2.09 eV (2.34).", "The potential's own energies, on structures that it relaxed and DFT didn't, give 2.34 eV. Taken as they stand, DFT's give a path in the ab plane at 2.09 eV, which includes −0.02 eV for the cell's size, from structures that the potential relaxed and DFT didn't. That figure fails a check, so it may be far off, and doesn't count as a value.", "In the supercell the potential has 2.36 eV for the saddle that limits its own easiest path, and on the same structures, with no atom moved, a second potential, PET-OMat, has 2.35 eV."]}, "run_times": {"this_property": ["The learned potential PET-MAD, relaxations and nudged elastic bands for a vacancy's hops (47 atoms, at least 6 paths, minima and saddles relaxed again with 191 atoms): 2.9 min on 16 vCPUs (AMD EPYC).", "The learned potential PET-MAD, finite-difference Hessian to precondition DFT's steps, 3 runs (47 atoms): 22 to 24 s each on 4 vCPUs (Intel Xeon), summing to 70 s.", "r²SCAN+rVV10 single point, 7 runs (47 atoms, 1 k-point, charged cell): 53 to 71 s each on 4 vCPUs (AMD EPYC), summing to 7.1 min.", "Together these used 79 vCPU-minutes."]}}